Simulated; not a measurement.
{"formula": "MgHf3Pd4", "space_group": "P4/mmm", "property": "Bader charges", "method": {"name": "r²SCAN, with Bader's analysis of the density", "program": "our DFT code", "known_error": "In our tests on over 100 crystals, our DFT code's and VASP's mean charges of an element differed by 0.01 e in the median, and by about 0.3 e at most, in perchlorates, where our DFT code's match a calculation with all the electrons."}, "notes": ["Sites are numbered by element in the order of the structure's list, and are given only where an element's atoms differ by 0.05 e or more.", "A Bader charge is not an oxidation state: in a salt it's usually smaller, and in an alloy it also counts how the atoms share the space.", "Our own script averages the atoms' charges, and gives any maximum of the density on a bond between two like atoms of a non-metal or metalloid to those atoms.", "Electrons between the atoms, as in an electride, count as an atom's unless the density has a maximum there.", "The values leave out spin–orbit coupling."], "values": {"mean_charges_e": {"Mg": 1.58, "Hf": 1.65, "Pd": -1.63}, "charges_of_unlike_sites_e": {"Hf1": 1.7, "Hf2": 1.59, "Hf3": 1.66}, "mean_basin_volumes_Å3": {"Mg": 5.8, "Hf": 14.0, "Pd": 23.5}}, "structure": {"cell": {"a": 4.686, "c": 6.457}, "sites": [["Mg", "1a", 0, 0, 0], ["Hf", "1b", 0, 0, 0.5], ["Hf", "1c", 0.5, 0.5, 0], ["Hf", "1d", 0.5, 0.5, 0.5], ["Pd", "4i", 0, 0.5, 0.2549]], "relaxed_in": "r²SCAN", "starting_structure": "a calculated one from the Alexandria database"}, "ground_state": {"method": "r²SCAN", "program": "our DFT code", "energy_above_hull_meV_per_atom": 58, "magnetic_order": "none"}, "run_times": {"this_property": ["Our DFT code, r²SCAN single point with Bader charges (8 atoms, 640 k-points): 23 s on 4 vCPUs (AMD EPYC)."]}}